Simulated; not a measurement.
{"film": "amorphous In–Ga oxide (In:Ga = 1:5)", "defect": "an oxygen vacancy", "method": "Plane-wave PAW DFT in VASP 6.6.1, with the potentials In_d, Ga_d_GW, Zn, O and H, at 450 eV, in a periodic amorphous cell of about 72 metal atoms, made self-consistent at the one k-point (¼, ¼, ¼). Each run begins with a rough one in PBEsol, which in a charged cell gives a BRMIX warning, as it starts from neutral atoms. Every run is a single point at a structure that r²SCAN relaxed in our DFT code, in a cell that a learned potential had quenched. A defect's structure is a minimum from a search about one site. It needn't be the lowest there, nor its charge the stable one. The cell has one defect for about 100 O, and a uniform background cancels any charge. Its O are matched to the perfect film's by the least movement, which also names any vacant site, and a distance from the defect is from the nearest of that site and its H. The O K edge is the absorption of X-rays by one O's 1s electron, in the dipole approximation, as the mean of three polarisations. The cell is made self-consistent, without spin, with a whole 1s electron or half of one taken from that O and from the cell, in the meta-GGA r²SCAN or LAK. With that density held, the empty levels are found at four special k-points. A line's energy is its level, plus the cost in total energy of the whole hole in the same functional, plus one constant for each method, which puts crystalline ZnO's highest peak at 537.6 eV, the median of seven published spectra, which span 1.1 eV. Lines are Gaussians, 1 eV wide at half height, and there are no vibrations or excitations of a second electron. Everything is for 528 to 548 eV. The edge is where the cross-section first reaches 0.25 Mb, the mean energy is weighted by it, and a peak is a maximum that stands out by 3% of the highest. An initial-state shift is the depth of r²SCAN's 1s level with no hole, less the mean in the perfect cell. For that, the levels of the half of the atoms that lie furthest from the defect are aligned with the perfect cell's. The O is the hydroxyl's, or at a vacancy the one within 4 Å whose level the vacancy changes most, up or down. It's compared with the O at the same site of the perfect film. A film's spectrum would be the mean over all its O. The initial-state shifts aren't corrected for the charged defect's periodic images or background. In, Ga and Zn count as bonded to O within 2.65, 2.35 and 2.5 Å, and to H within 2.45, 2.2 and 2.25, and H to O within 1.3.", "film's_making": "The film is modelled by 8 cubic, periodic and stoichiometric cells of 180 atoms, with no surface and no hydrogen of their own. A learned potential cooled each from a melt, at 10 K/ps from 1,900 to 700 K, at no pressure. r²SCAN relaxed the cells to zero pressure, though a cube keeps a shear stress of about 1 GPa, and aged them: it put a vacancy (neutral, and +2) or a proton at each O, or a hydride beside each metal atom, relaxed, undid that and relaxed again, and kept any form that was over 0.04 eV lower with no O–O or metal–metal bond. A wider search can still find lower ones. A sputtered or ALD film isn't made so, and its structure may differ.", "known_errors": "At three sites in r²SCAN with a whole hole, a 3×3×3 mesh in place of the four k-points changed the cross-section by 1% on average, and moved the edge and peaks by at most 0.1 eV, though a faint peak can come or go. No larger cell was tried, and no second code has repeated a spectrum.", "lab_check": "Six measured peaks of crystalline β-Ga₂O₃, In₂O₃ and Mg(OH)₂ were compared with our nearest ones. On the scale that we had fixed beforehand, from the highest peaks of ZnO and MgO, r²SCAN's with a whole hole were 1.0 eV off on average, or 30% of the peaks' spacing, which misses our bar of 15%. That matched different peaks of MgO, so after seeing the spectra we set the scale here on ZnO alone. On it the miss is 0.5 eV (15%) with a whole hole in either functional, which is no fresh test. Half a hole does as well on the oxides, but gives no separate first peak in the hydroxide. The heights weren't checked, and we found no measured spectrum of a film like these or of a defect.", "series": "O K edges: oxygen vacancies in amorphous In–Ga oxide (In:Ga = 1:5)", "cell": {"name": "cell 4, site 140", "atoms_with_no_defect": "In12 Ga60 O108", "side_Å": 13.06, "film's_density_g/cm³": 5.5}, "charge": "+2", "metals_about_the_vacant_site_in_the_perfect_film": "Ga4", "atoms_within_4_Å_of_the_defect_or_described_below,_by_their_numbers_in_this_cell,_xyz_in_Å": "the vacant site: 0.00 0.00 0.00; O 139: 1.90 0.56 0.59; Ga 66: 1.83 -0.98 -0.38; Ga 23: -0.94 -0.79 -1.91; O 164: -2.08 -0.91 -0.40; Ga 37: 0.83 1.81 1.38; O 117: 0.74 -1.62 -1.73; O 91: -0.42 0.87 -2.46; Ga 15: -2.32 -0.27 1.35; O 81: -0.22 2.72 0.17; O 140: -1.17 -1.32 2.37; O 131: 1.53 -2.46 0.73; O 154: -0.16 1.18 2.79; O 137: -2.28 1.54 1.38; Ga 48: -0.34 2.58 -1.66; Ga 29: 0.32 -2.35 2.14; O 74: 3.45 -0.60 -1.16", "about_this_form": ["The film doesn't go back once this defect is undone, so its changes include a lasting rearrangement."], "O": "atom 117", "is": "the most changed O within 4 Å", "neighbours_(and_how_many_O_each_metal_has)": "Ga at 1.85 Å (4 O), Ga at 1.88 Å (4 O), Ga at 1.97 Å (4 O)", "from_the_defect_Å": 2.48, "in_the_perfect_film": "Ga at 1.88 Å (4 O), Ga at 1.92 Å (5 O), Ga at 1.92 Å (5 O)", "moved_from_there_Å": 0.17, "initial-state_shift_in_r²SCAN_eV": 0.73, "of_which_the_change_from_the_perfect_film_eV": 0.81, "absorption_in_the_perfect_film": {"cross-section_in_Mb_at_every_0.5_eV_from_528_eV": {"r²SCAN, whole hole": "0.00 0.00 0.00 0.00 0.00 0.00 0.00 0.02 0.07 0.15 0.30 0.62 1.03 1.21 1.10 0.86 0.69 0.72 0.82 0.89 0.87 0.79 0.74 0.66 0.61 0.66 0.76 0.76 0.59 0.46 0.45 0.43 0.37 0.36 0.36 0.35 0.31 0.29 0.32 0.35 0.35", "r²SCAN, half a hole": "0.00 0.00 0.00 0.00 0.00 0.00 0.02 0.05 0.09 0.15 0.25 0.44 0.70 1.00 1.13 0.93 0.77 0.78 0.88 1.00 1.06 1.02 0.87 0.76 0.74 0.84 1.00 0.98 0.79 0.70 0.66 0.55 0.49 0.48 0.47 0.42 0.37 0.37 0.39 0.41 0.39", "LAK, whole hole": "0.00 0.00 0.00 0.00 0.00 0.00 0.01 0.03 0.08 0.16 0.33 0.64 1.02 1.17 1.06 0.84 0.72 0.72 0.79 0.83 0.80 0.75 0.72 0.64 0.59 0.62 0.73 0.74 0.58 0.45 0.43 0.40 0.35 0.34 0.35 0.34 0.31 0.30 0.32 0.35 0.35"}, "peaks_in_eV_(and_Mb)": {"r²SCAN, whole hole": "534.5 (1.21), 537.6 (0.90), 541.2 (0.78)", "r²SCAN, half a hole": "534.9 (1.14), 538.1 (1.06), 541.2 (1.03)", "LAK, whole hole": "534.5 (1.17), 537.5 (0.83), 541.3 (0.76)"}, "edge_eV": {"r²SCAN, whole hole": 532.87, "r²SCAN, half a hole": 533.01, "LAK, whole hole": 532.8}, "mean_energy_eV": {"r²SCAN, whole hole": 538.96, "r²SCAN, half a hole": 539.48, "LAK, whole hole": 538.93}}, "absorption_with_the_defect": {"cross-section_in_Mb_at_every_0.5_eV_from_528_eV": {"r²SCAN, whole hole": "0.00 0.00 0.00 0.00 0.00 0.00 0.00 0.03 0.12 0.20 0.33 0.61 0.95 1.11 0.97 0.87 0.89 1.01 1.13 0.98 0.85 0.82 0.80 0.69 0.54 0.52 0.56 0.51 0.43 0.36 0.31 0.32 0.33 0.32 0.32 0.35 0.38 0.37 0.32 0.29 0.27", "r²SCAN, half a hole": "0.00 0.00 0.00 0.00 0.00 0.00 0.01 0.04 0.10 0.19 0.31 0.44 0.65 0.83 0.84 0.85 0.92 1.10 1.26 1.22 1.15 1.15 1.13 0.91 0.73 0.74 0.74 0.67 0.57 0.47 0.43 0.43 0.41 0.40 0.41 0.45 0.45 0.41 0.36 0.32 0.31", "LAK, whole hole": "0.00 0.00 0.00 0.00 0.00 0.00 0.01 0.05 0.14 0.21 0.36 0.62 0.92 1.03 0.94 0.90 0.93 1.04 1.10 0.90 0.79 0.76 0.74 0.65 0.53 0.51 0.55 0.49 0.42 0.35 0.30 0.31 0.33 0.31 0.31 0.34 0.36 0.35 0.31 0.29 0.27"}, "peaks_in_eV_(and_Mb)": {"r²SCAN, whole hole": "534.4 (1.11), 537.0 (1.13), 541.0 (0.56), 546.1 (0.38)", "r²SCAN, half a hole": "537.0 (1.27), 545.7 (0.46)", "LAK, whole hole": "534.4 (1.03), 536.8 (1.11), 541.0 (0.55), 546.1 (0.36)"}, "edge_eV": {"r²SCAN, whole hole": 532.76, "r²SCAN, half a hole": 532.75, "LAK, whole hole": 532.7}, "mean_energy_eV": {"r²SCAN, whole hole": 538.68, "r²SCAN, half a hole": 539.19, "LAK, whole hole": 538.63}}, "change_from_the_perfect_film_eV": {"edge": {"r²SCAN, whole hole": -0.11, "r²SCAN, half a hole": -0.26, "LAK, whole hole": -0.1}, "mean energy": {"r²SCAN, whole hole": -0.28, "r²SCAN, half a hole": -0.29, "LAK, whole hole": -0.3}}, "run_times": ["r²SCAN ground state, with core levels and field gradients, in VASP, 2 runs (179 to 180 atoms): 686 to 793 s each on 16 vCPUs (AMD EPYC, Intel Xeon).", "r²SCAN single point with a core hole, and its absorption at that density, in VASP, 2 runs (179 to 180 atoms): 2,140 to 3,365 s each on 16 vCPUs (AMD EPYC, Intel Xeon).", "r²SCAN single point with half a core hole, and its absorption at that density, in VASP, 2 runs (179 to 180 atoms): 2,195 to 3,830 s each on 16 vCPUs (AMD EPYC, Intel Xeon).", "LAK single point with a core hole, and its absorption at that density, in VASP, 2 runs (179 to 180 atoms): 2,401 to 3,165 s each on 16 vCPUs (AMD EPYC).", "LAK ground state, with core levels and field gradients, in VASP, 2 runs (179 to 180 atoms): 754 to 755 s each on 16 vCPUs (AMD EPYC, Intel Xeon)."]}